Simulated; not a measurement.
{"property": "binding energies and charge levels of a defect pair", "host": "wurtzite AlN", "formula": "AlN", "space_group": "P6_3mc", "defect": "Ca on a site of Al next to S on a site of N", "symbol": "Ca_Al–S_N", "method": "The defects' values and the gaps are calculated by DFT, and not measured. The main ones are the hybrid HSE06's, with PBE0's and r²SCAN's beside them where those were obtained. The program is the DFT code, a plane-wave PAW code, at 420 eV, with one mean-value k-point in each supercell. In every functional the cell is held at r²SCAN's lattice, and the host's sites and the distances between them are r²SCAN's. At each charge r²SCAN relaxed many starts in the small cell (sites, bonds made or broken, spins and random moves), and the best of those in the main cell. HSE06 then relaxed the best few at the charges that might be stable, with further starts where a carrier might settle on one atom. PBE0, whose gap is wider, relaxed HSE06's lowest states again. Charged cells have Kumagai and Oba's correction (Phys. Rev. B 89, 195205), by our own code, with the static permittivity. Band edges are the perfect crystal's in the same functional, a hybrid's from a coarse mesh plus r²SCAN's change to a fine one, and they aren't shifted to the measured gap. As a check of the size, r²SCAN's lowest structures were relaxed again in the large cell. There is no spin–orbit coupling, dispersion term or vibrational energy. Each run's spin is collinear and fixed. Open shells with no net spin were tried only on dangling bonds in a covalent crystal, or where some moments had turned over by themselves. Holes on separate anions were mostly tried only with parallel spins, so their net spin is undecided.", "known_error": "Against 60 measured levels of pairs, most of them in Si and none a deep one in an oxide, this method's HSE06 missed by 0.09 eV on average and by at most 0.42, so close levels or spins may be in the wrong order, and 14 of the 60 came out metastable or at or beyond a band's edge. Against 18 measured binding energies HSE06 missed by 0.21 eV on average and by at most 0.74, nearly always binding too strongly. Other functionals' values weren't checked against measurements. Levels in wide-gap oxides and nitrides are probably less sure, since they move with the share of exact exchange. The large cell moved about 95% of r²SCAN's levels and bindings by 0.09 eV or less, though it tends to move a layered host's further. Searching 61 defects again, with three times the random moves, found a lower state in HSE06 for 5 of them, by 0.2 to 0.5 eV, and at 7 of 183 stable charges.", "definitions": "The two parts are nearest neighbours of their kinds of site, and an interstitial lies beside its partner or on an atom beside it. A binding energy is the separate parts' energy less the pair's, so it's positive where they attract. At a fixed charge the parts share it in the cheapest way that their counted states allow, which may leave a hole (h⁺) or an electron (e⁻) to the crystal. At a given Fermi level each has its own stable charge, and electrons come and go at that level. A neutral defect is the lowest of its neutral state and its charged ones with their carriers given to the crystal, at the band's edge or self-trapped. Each charge has the lowest sites, shape and spin that were found for it, so a level may join states on unlike sites. Levels are thermodynamic. Stable charges, structures and unlabelled values are HSE06's. A level at or just beyond an edge is of a localised state, and may lie inside the real gap, above all where HSE06's is too narrow. Another functional's values are for the same charges, from its own valence band, and may lie outside its own gap. They're left out where no such state was obtained in it, or its lowest isn't counted. A state isn't counted if a carrier has over 30% of its weight spread on the far half of the atoms, so shallow, hydrogen-like levels are missing, and such a donor or acceptor shows as charged across the gap. Nor is one in which the host breaks down at an extreme charge, by joining its anions with more holes than the parts bring or by further atoms leaving their sites, though most that have a milder charge's shape do count, as do most pairs with v_O at +2. Such states weren't searched in full. A state's energy is its cell's less the perfect cell's, with its electrons exchanged at the valence band's top and no reservoir for its atoms. Its nearest atoms are in Å from its middle. An atom's moment is the spin in its share of the cell, which can be a neighbour's dangling bond's. A small v is a vacancy.", "notes_with_values_in_HSE06_unless_they_name_another_method": [], "band_gap_eV": {"HSE06": 5.6, "PBE0": 6.32, "r2SCAN": 4.88}, "binding_energies": {"at_fixed_charge": [{"reaction": "Ca_Al(+1) + S_N(+1) → Ca_Al–S_N(+2)", "binding_eV": {"HSE06": -0.13, "PBE0": -0.14, "r2SCAN": -0.1, "r2SCAN_in_the_large_cell": -0.06}}, {"reaction": "Ca_Al(0) + S_N(+1) → Ca_Al–S_N(+1)", "binding_eV": {"HSE06": 0.15, "PBE0": 0.15, "r2SCAN": 0.17, "r2SCAN_in_the_large_cell": 0.2}}, {"reaction": "Ca_Al(-1) + S_N(+1) → Ca_Al–S_N(0)", "binding_eV": {"HSE06": 0.41, "PBE0": 0.41, "r2SCAN": 0.41, "r2SCAN_in_the_large_cell": 0.45}}], "by_fermi_level_in_HSE06": [{"fermi_level": "the valence band's top", "reaction": "Ca_Al(+1) + S_N(+1) → Ca_Al–S_N(+2)", "binding_eV": {"HSE06": -0.13}}, {"fermi_level": "mid-gap", "reaction": "Ca_Al(-1) + S_N(+1) → Ca_Al–S_N(0)", "binding_eV": {"HSE06": 0.41}}, {"fermi_level": "the conduction band's bottom", "reaction": "Ca_Al(-1) + S_N(0) → Ca_Al–S_N(0) + e⁻", "binding_eV": {"HSE06": 0.11}}], "between_neutral_defects_in_HSE06": {"binding_eV": {"HSE06": 4.68}, "with_their_carriers_in_the_crystal": []}, "further_apart_in_r2SCAN": {"charge": 0, "about": "Some pairings beyond nearest neighbours, on the nearest pair's kinds of site, each relaxed once at its spin, with no search. A negative energy means that it's bound more strongly.", "pairings": [{"sites_apart_Å": 3.08, "energy_above_the_nearest_pair_eV": {"r2SCAN": -0.56}}, {"sites_apart_Å": 3.64, "energy_above_the_nearest_pair_eV": {"r2SCAN": -0.18}}, {"sites_apart_Å": 3.64, "energy_above_the_nearest_pair_eV": {"r2SCAN": -0.08}}, {"sites_apart_Å": 4.37, "energy_above_the_nearest_pair_eV": {"r2SCAN": 0.07}}, {"sites_apart_Å": 4.37, "energy_above_the_nearest_pair_eV": {"r2SCAN": 0.08}}]}}, "stable_charges_in_HSE06": [2, 1, 0], "charge_transition_levels": [{"transition": "(+2/+1)", "above_valence_band_eV": {"HSE06": 0.18, "PBE0": 0.55, "r2SCAN": -0.23, "r2SCAN_in_the_large_cell": -0.2}, "below_conduction_band_in_HSE06_eV": 5.42}, {"transition": "(+1/0)", "above_valence_band_eV": {"HSE06": 0.76, "PBE0": 1.13, "r2SCAN": 0.36, "r2SCAN_in_the_large_cell": 0.33}, "below_conduction_band_in_HSE06_eV": 4.84}], "levels_at_or_just_beyond_an_edge_in_HSE06": [{"transition": "(0/-1)", "above_valence_band_eV": {"HSE06": 5.62, "PBE0": 6.0, "r2SCAN": 4.98, "r2SCAN_in_the_large_cell": 5.0}, "below_conduction_band_in_HSE06_eV": -0.02, "below_conduction_band_in_PBE0_eV": 0.32}], "parts_alone": {"Ca_Al": {"stable_charges_in_HSE06": [1, 0, -1], "charge_transition_levels": [{"transition": "(+1/0)", "above_valence_band_eV": {"HSE06": 0.46, "PBE0": 0.83, "r2SCAN": 0.04, "r2SCAN_in_the_large_cell": 0.06}, "below_conduction_band_in_HSE06_eV": 5.14}, {"transition": "(0/-1)", "above_valence_band_eV": {"HSE06": 1.03, "PBE0": 1.4, "r2SCAN": 0.59, "r2SCAN_in_the_large_cell": 0.57}, "below_conduction_band_in_HSE06_eV": 4.57}]}, "S_N": {"stable_charges_in_HSE06": [1, 0], "charge_transition_levels": [{"transition": "(+1/0)", "above_valence_band_eV": {"HSE06": 5.29, "PBE0": 5.67, "r2SCAN": 4.65, "r2SCAN_in_the_large_cell": 4.67}, "below_conduction_band_in_HSE06_eV": 0.3}], "levels_at_or_just_beyond_an_edge_in_HSE06": [{"transition": "(0/-1)", "above_valence_band_eV": {"HSE06": 5.71, "PBE0": 6.09, "r2SCAN": 5.27, "r2SCAN_in_the_large_cell": 5.22}, "below_conduction_band_in_HSE06_eV": -0.11, "below_conduction_band_in_PBE0_eV": 0.24}]}}, "states": [{"method": "HSE06", "charge": 3, "stable_for_fermi_levels_eV": null, "net_spin_μB": 1, "structure": "One S lies on a 4-fold site of N, with 3 Al at 2.21 Å and 1 Ca at 2.48 Å. One Ca lies 0.61 Å from a 4-fold site of Al, with 4 N at 2.19 to 2.38 Å, 1 S at 2.48 Å and 3 Al at 2.83 to 2.84 Å. Those two atoms are 2.48 Å apart. Its largest moments, in μB, are -0.75 on N, 0.75 on N and 0.75 on N. With opposed moments it may be a broken-symmetry stand-in, in which case the true spin state and the gaps to other spins may differ.", "energy_eV": {"HSE06": -1794.095}, "of_which_Kumagai_Oba_correction_eV": 2.178}, {"method": "HSE06", "charge": 2, "stable_for_fermi_levels_eV": [0.0, 0.18], "net_spin_μB": 2, "structure": "One S lies on a 4-fold site of N, with 3 Al at 2.19 to 2.20 Å and 1 Ca at 2.47 Å. One Ca lies 0.57 Å from a 4-fold site of Al, with 4 N at 2.13 to 2.43 Å and 1 S at 2.47 Å. Those two atoms are 2.47 Å apart. Its largest moments, in μB, are 0.75 on N, 0.74 on N and 0.10 on Ca.", "energy_eV": {"HSE06": -1794.459}, "of_which_Kumagai_Oba_correction_eV": 1.061, "nearest_atoms": ["S 0.02 -0.01 1.24", "Ca -0.02 0.01 -1.24", "N 1.82 -1.06 -1.38", "Al -1.77 -1.07 1.94", "N -1.89 -1.13 -1.42", "Al 0.03 2.07 1.94", "N 0.03 2.20 -1.42", "Al 1.83 -1.07 1.91", "N 0.03 -0.02 -3.66"], "next_state_found": {"method": "HSE06", "higher_by_eV": {"HSE06": 0.09}, "net_spin_μB": 2, "structure": "One Ca lies 0.72 Å from a 4-fold site of Al, with 4 N at 2.12 to 2.96 Å, 1 S at 2.51 Å and 2 Al at 2.74 to 2.75 Å. One S lies on a 4-fold site of N, with 3 Al at 2.19 to 2.26 Å and 1 Ca at 2.51 Å. Those two atoms are 2.51 Å apart. Its largest moments, in μB, are 0.74 on N, 0.71 on N and 0.10 on Ca."}}, {"method": "HSE06", "charge": 1, "stable_for_fermi_levels_eV": [0.18, 0.76], "net_spin_μB": 1, "structure": "One Ca lies 0.53 Å from a 4-fold site of Al, with 4 N at 2.16 to 2.47 Å and 1 S at 2.47 Å. One S lies on a 4-fold site of N, with 3 Al at 2.18 to 2.19 Å and 1 Ca at 2.47 Å. Those two atoms are 2.47 Å apart. Its largest moments, in μB, are 0.74 on N.", "energy_eV": {"HSE06": -1794.277}, "of_which_Kumagai_Oba_correction_eV": 0.336, "nearest_atoms": ["Ca 0.04 -0.02 -1.24", "S -0.04 0.02 1.24", "N -1.86 -1.02 -1.42", "N -0.05 2.13 -1.42", "N 1.91 -1.11 -1.47", "Al 1.76 -1.03 1.90", "Al -1.85 -1.02 1.87", "Al -0.05 2.12 1.88", "N -0.03 0.02 -3.70"], "next_state_found": {"method": "HSE06", "higher_by_eV": {"HSE06": 0.09}, "net_spin_μB": 1, "structure": "One Ca lies 0.61 Å from a 4-fold site of Al, with 3 N at 2.14 to 2.18 Å, 1 S at 2.49 Å and 1 Al at 2.77 Å. One S lies on a 4-fold site of N, with 3 Al at 2.19 to 2.23 Å and 1 Ca at 2.49 Å. Those two atoms are 2.49 Å apart. Its largest moments, in μB, are 0.75 on N."}}, {"method": "HSE06", "charge": 0, "stable_for_fermi_levels_eV": [0.76, 5.6], "net_spin_μB": 0, "structure": "One Ca lies 0.48 Å from a 4-fold site of Al, with 4 N at 2.16 to 2.51 Å and 1 S at 2.47 Å. One S lies on a 4-fold site of N, with 3 Al at 2.18 Å and 1 Ca at 2.47 Å. Those two atoms are 2.47 Å apart.", "energy_eV": {"HSE06": -1793.514}, "of_which_Kumagai_Oba_correction_eV": 0, "nearest_atoms": ["Ca 0.00 0.00 -1.23", "S 0.00 0.00 1.23", "N -1.85 1.09 -1.48", "N 1.85 1.08 -1.48", "N 0.00 -2.16 -1.48", "Al 1.81 1.06 1.83", "Al -1.81 1.06 1.83", "Al 0.00 -2.10 1.83", "N 0.00 0.01 -3.75"], "next_state_found": {"method": "HSE06", "higher_by_eV": {"HSE06": 0.06}, "net_spin_μB": 0, "structure": "One Ca lies 0.56 Å from a 4-fold site of Al, with 3 N at 2.16 to 2.19 Å and 1 S at 2.48 Å. One S lies on a 4-fold site of N, with 3 Al at 2.18 to 2.22 Å and 1 Ca at 2.48 Å. Those two atoms are 2.48 Å apart."}}, {"method": "HSE06", "charge": -1, "stable_for_fermi_levels_eV": null, "net_spin_μB": 1, "structure": "One Ca lies 0.42 Å from a 4-fold site of Al, with 4 N at 2.16 to 2.57 Å and 1 S at 2.47 Å. One S lies on a 4-fold site of N, with 3 Al at 2.19 to 2.27 Å and 1 Ca at 2.47 Å. Those two atoms are 2.47 Å apart. Its largest moments, in μB, are 0.29 on Al.", "energy_eV": {"HSE06": -1787.897}, "of_which_Kumagai_Oba_correction_eV": 0.037}, {"method": "HSE06", "charge": -2, "stable_for_fermi_levels_eV": null, "net_spin_μB": 0, "structure": "One Ca lies 0.39 Å from a 4-fold site of Al, with 4 N at 2.16 to 2.61 Å and 1 S at 2.47 Å. One S lies on a 4-fold site of N, with 3 Al at 2.18 to 2.33 Å and 1 Ca at 2.47 Å. Those two atoms are 2.47 Å apart. Of the host's other atoms, these have drawn together: Al–Al from 3.11 to 2.47 Å and Al–Al from 3.11 to 2.45 Å.", "energy_eV": {"HSE06": -1781.777}, "of_which_Kumagai_Oba_correction_eV": 0.506}], "search": {"charges_tried": [-2, -1, 0, 1, 2, 3, 4], "r2SCAN_relaxations_in_the_small_cell": 368, "r2SCAN_relaxations_in_the_main_cell": 36, "HSE06_relaxations": 19}, "host_crystal": {"lattice": "relaxed in r²SCAN", "primitive_cell_Å": ["3.1066 0.0000 0.0000", "-1.5533 2.6904 0.0000", "0.0000 0.0000 4.9785"], "atoms_Å": ["Al 0.0000 1.7936 0.0010", "Al 1.5533 0.8968 2.4902", "N 0.0000 1.7936 1.9008", "N 1.5533 0.8968 4.3900"], "static_permittivity_in_r2SCAN_xx_yy_zz": [7.7, 7.7, 9.1], "supercells": {"small": {"atoms": 72, "nearest_image_Å": 9.6}, "main": {"atoms": 160, "nearest_image_Å": 12.4, "matrix": [[-4, 0, 0], [1, -2, 2], [2, 5, 0]], "k_point": [0.188, 0.145, 0.25]}, "large": {"atoms": 320, "nearest_image_Å": 15.9}}}, "run_times": ["search of many r²SCAN relaxations, four at a time, in the small cell, 11 runs (72 atoms): 312 to 908 s each on 16 vCPUs (AMD EPYC).", "r²SCAN relaxation, in the main cell, 42 runs: 26 to 245 s each on 8 vCPUs (AMD EPYC).", "HSE06 band edges, in the primitive cell (4 atoms): 8 s on 32 vCPUs (AMD EPYC).", "r²SCAN band edges, in the primitive cell, 2 runs (4 atoms): 6 to 10 s each on 32 vCPUs (AMD EPYC).", "HSE06 relaxation, in the main cell, 20 runs: 5 to 14 s each on one H100.", "r²SCAN relaxation, in the large cell: 29 s on 32 vCPUs (AMD EPYC).", "r²SCAN relaxation, in the large cell, 4 runs: 5 to 8 s each on one H100.", "PBE0 relaxation, in the main cell, 5 runs: 4 to 7 s each on one H100.", "PBE0 band edges, in the primitive cell (4 atoms): 9 s on 32 vCPUs (AMD EPYC)."]}